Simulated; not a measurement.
{"formula": "Sr3Cu", "space_group": "Cmcm", "property": "orbital make-up of the electronic states", "method": {"name": "r²SCAN+rVV10, with Löwdin's projections of the states", "program": "our DFT code", "known_error": "In our tests on 61 crystals, our DFT code and VASP agreed within 0.05 eV on a centre and 1 point on a share nine times in ten, but another choice of orbitals often changes a share by 10 to 60% of itself, and typically moves a centre by 0.1 eV, or by 0.3 for an early metal's d and 0.7 for a metal's p."}, "notes": ["Our DFT code projects the states on free atoms' orbitals, made orthogonal by Löwdin's method, and our own script averages over energy, so counts and shares are approximate."], "caution": "Some of these results are doubtful; see the notes after them.", "values": {"filled_shells": null, "shares_at_the_fermi_level_percent": null}, "structure": {"cell": {"a": 4.272, "b": 14.125, "c": 10.77}, "sites": [["Sr", "4c", 0, 0.0888, 0.25], ["Sr", "8f", 0, 0.3565, 0.0717], ["Cu", "4c", 0, 0.7518, 0.25]], "relaxed_in": "r²SCAN+rVV10", "starting_structure": "a calculated one from the Alexandria database"}, "ground_state": {"method": "r²SCAN+rVV10", "program": "our DFT code", "energy_above_hull_meV_per_atom": 66, "magnetic_order": "none"}, "notes_on_the_results": {"notes": ["A run for this analysis departs from the ground state's: a moment differs by 0.17 μB. So one of the two isn't converged, or they are in different states. For that reason its figures, which follow, don't count as the crystal's values. Filled states per atom, of the shells that this analysis covers, with their centre, and in brackets their mean energies around the 10% and the 90% mark: Cu 3d, 9.9 electrons at −2.78 eV (−2.88 to −2.69). Energies are from the Fermi level, and states are counted down to −12 eV. A shell may have gaps between its marks, and a little weight in a distant band can pull either one far out.", "A run for this analysis departs from the ground state's: a moment differs by 0.17 μB. So one of the two isn't converged, or they are in different states. For that reason its figures, which follow, don't count as the crystal's values. States at the Fermi level, per eV and per atom of each element: Sr 4d 0.953 and Cu 3d 0.055. So the states there are 70% Sr 4d, 1% Cu 3d and 29% in other orbitals. The d shell of Sr is wide enough to take in part of its neighbours' states, so its share can be too high. All the states, of both spins, per eV and atom: 1.028 at the Fermi level. Below it they average 0.768 over 0.3 eV and 0.606 over 1.5 eV, and above it 0.949 and 1.192. Within 1.5 eV of the Fermi level, and averaged over about 0.1 eV, that density is highest (1.50) at +1.00 eV. It is lowest (0.42) at −1.05 eV.", "The remaining notes are on the crystal's structure and ground state.", "No moments are counted, by the atomic spheres and the net moment, but the run that gives the ground state's energy is spin-polarised, which the real crystal may not be. Its spin density's absolute value adds up to 0.29 μB per atom. Other results here may be for a state without spin."]}, "run_times": {"this_property": ["Our DFT code, r²SCAN+rVV10 single point with density of states, 6 runs (8 atoms, 1,536-point k-mesh for the density of states, spin-polarised): from 12 min to 54 min (both of those: 845 k-points) on 16 vCPUs (AMD EPYC), summing to 2.7 h.", "Of these, the runs added for the analysis of the shells (methods run: r²SCAN+rVV10) used 21 vCPU-hours.", "Of these, the runs added for the analysis of the Fermi level (methods run: r²SCAN+rVV10) used 22 vCPU-hours.", "A calculation may also rest on runs that weren't added for it."]}}